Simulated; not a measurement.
{"formula": "CrHfF6", "space_group": "I4/mmm", "property": "Bader charges", "method": {"name": "r²SCAN+U (U = 1 eV on Cr), with Bader's analysis of the density", "program": "our DFT code", "known_error": "In our tests on over 100 crystals, our DFT code's and VASP's mean charges of an element differed by 0.01 e in the median, and by about 0.3 e at most, in perchlorates, where our DFT code's match a calculation with all the electrons."}, "notes": ["A Bader charge is not an oxidation state: in a salt it's usually smaller, and in an alloy it also counts how the atoms share the space.", "Our own script averages the atoms' charges, and gives any maximum of the density on a bond between two like atoms of a non-metal or metalloid to those atoms.", "The values leave out spin–orbit coupling.", "The remaining notes are on the crystal's structure and ground state.", "In our tests on five chlorides and bromides, the gap in r²SCAN with a U was up to 1.5 eV too narrow. We have tested no fluoride, whose gap may be several eV too narrow.", "r²SCAN+U can choose the wrong magnetic order, or give one to a crystal that really has none.", "With a U, an order of the d orbitals can distort a crystal far more than it really does."], "caution": "The crystal's structure or ground state is in some doubt; see the notes after the results.", "structure": {"cell": {"a": 5.682, "c": 8.569}, "sites": [["Cr", "2a", 0, 0, 0], ["Hf", "2b", 0, 0, 0.5], ["F", "4e", 0, 0, 0.2693], ["F", "8h", 0.2495, 0.2495, 0]], "relaxed_in": "r²SCAN+U (U = 1 eV on Cr)", "starting_structure": "a guess, made by putting other elements into another crystal's structure, and relaxing or resizing it with learned potentials"}, "values": {"mean_charges_e": {"Cr": 1.67, "Hf": 2.93, "F": -0.77}, "mean_basin_volumes_Å3": {"Cr": 10.5, "Hf": 9.8, "F": 16.7}}, "ground_state": {"method": "r²SCAN+U", "program": "our DFT code", "energy_above_hull_meV_per_atom": 34, "magnetic_order": "antiferromagnetic"}, "notes_on_the_results": {"notes": ["The basins leave out 13% of the cell, where the density is under 0.001 electrons per bohr³.", "The remaining notes are on the crystal's structure and ground state.", "The crystal's relaxation began in space group Fm-3m with 8 atoms in the primitive cell, and didn't keep that symmetry.", "The lowest calculated mixture of competing phases rests on the fitted energy of Cr, with which that metal's compounds are usually off by 0.1 eV for each of its atoms, and seldom by over 0.3. Alloys and other metal-rich compounds of Cr are left out in r²SCAN+U, and one of them might lower the mixture."]}, "run_times": {"this_property": ["Our DFT code, r²SCAN+U single point with Bader charges (16 atoms, 216 k-points, spin-polarised): 28 s on 16 vCPUs (AMD EPYC)."]}}